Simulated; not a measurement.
{"series": "adsorption of a growth species, as the face changes (reaction: GaCH₃(g) → GaCH₃*; crystal: InAs; cover: none)", "what_changes": "the face", "about": "These values are gathered from the members' own records, and the series may have further members that aren't given here. A pair of members is compared in the methods that have both. The methods disagree on it if two put it in opposite orders, each by more than any stated margin, and it's otherwise too close to tell if one is within that margin. Signs are counted likewise. A percentage is null where the mean size is within the margin. Agreement between methods doesn't show that they're right.", "quantities": [{"quantity": "the adsorption energy, in eV", "methods_and_checks": ["Plane-wave PAW DFT on slabs in the DFT code, with no zero-point terms. A learned potential proposed the structures, r²SCAN+rVV10 converged them, and any other method is a single point on those. This sort of step hasn't been checked against measurements. Where 17 of our saddles' energies from the gas were set against experiments, mostly for small molecules on silicon and metals, r²SCAN+rVV10 was off by 0.38 eV on average (70% of their mean size), and too low in 16. On the same structures the error was 0.30 eV (55%) in rev-vdW-DF2, 0.28 eV (51%) in RPBE. RPBE has no dispersion term, so can put a state that dispersion binds, as it does a large adsorbed molecule, far too high. The methods' agreement is therefore also counted without it."], "members": [{"member": "(001)-β2(2×4)", "note": "Its own record lists a doubt. It opens a bond of the surface's as it binds.", "r²SCAN+rVV10": -2.81, "HSE06-D3(BJ)": -2.89, "rev-vdW-DF2": -2.19, "RPBE": -1.56}, {"member": "(110)", "r²SCAN+rVV10": -1.72, "HSE06-D3(BJ)": -1.73, "rev-vdW-DF2": -1.46, "RPBE": -1.01, "ωB97M-V": -1.37}, {"member": "(111)B-2×2", "note": "Its own record lists a doubt.", "r²SCAN+rVV10": -1.98, "HSE06-D3(BJ)": -2.0, "rev-vdW-DF2": -1.53, "RPBE": -1.08, "ωB97M-V": -1.76}], "agreement": {"margin": 0.03, "all methods but RPBE": {"on_each_member's_sign": {"agree": 3, "disagree": 0}, "on_each_pair's_order": {"agree": 3, "disagree": 0}}, "all methods": {"on_each_member's_sign": {"agree": 3, "disagree": 0}, "on_each_pair's_order": {"agree": 3, "disagree": 0}}, "HSE06-D3(BJ) against r²SCAN+rVV10": {"on_each_member's_sign": {"agree": 3, "disagree": 0}, "on_each_pair's_order": {"agree": 3, "disagree": 0}, "mean_difference": -0.0367, "mean_absolute_difference_as_percent_of_the_mean_size": 1.7, "mean_absolute_difference_in_changes_between_members_as_percent_of_their_mean_size": 6.4}, "rev-vdW-DF2 against r²SCAN+rVV10": {"on_each_member's_sign": {"agree": 3, "disagree": 0}, "on_each_pair's_order": {"agree": 3, "disagree": 0}, "mean_difference": 0.443, "mean_absolute_difference_as_percent_of_the_mean_size": 20.4, "mean_absolute_difference_in_changes_between_members_as_percent_of_their_mean_size": 33.0}, "ωB97M-V against r²SCAN+rVV10": {"on_each_member's_sign": {"agree": 2, "disagree": 0}, "on_each_pair's_order": {"agree": 1, "disagree": 0}, "mean_difference": 0.285, "mean_absolute_difference_as_percent_of_the_mean_size": 15.4, "mean_absolute_difference_in_changes_between_members_as_percent_of_their_mean_size": 50.0}, "RPBE against r²SCAN+rVV10": {"on_each_member's_sign": {"agree": 3, "disagree": 0}, "on_each_pair's_order": {"agree": 3, "disagree": 0}, "mean_difference": 0.953, "mean_absolute_difference_as_percent_of_the_mean_size": 43.9, "mean_absolute_difference_in_changes_between_members_as_percent_of_their_mean_size": 49.5}}}]}